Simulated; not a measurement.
{"formula": "K2FeMo2O8·2H2O", "space_group": "P-1", "property": "effective masses", "method": {"name": "r²SCAN+U without spin–orbit coupling or phonons, as the bare bands' conductivity masses, averaged over each edge's carriers at 300 K", "program": "The DFT code and BoltzTraP2 26.3.1"}, "notes": ["A carrier's mass is the harmonic mean over directions.", "The distance to the next band is the least at one k-point, among the states within 0.1 eV of the edge.", "A density-of-states mass is that of one band with both spins which would hold as many carriers.", "The moments are held in their order, which a real crystal may have lost at 300 K. Another order, even of nearly the same energy, can halve or double a heavy mass.", "Values are capped at 50 mₑ. A heavier mass is only rough, and the interpolation's noise can make it far too light.", "These masses can depend strongly on the U, and with the same U two codes differed by a quarter in one of our tests. Real carriers in such a crystal may hop as small polarons, which are left out.", "Coordinates of k are in the reciprocal axes of the conventional cell.", "The remaining notes are on the crystal's structure and ground state.", "In our tests on oxides, the gap in r²SCAN with a U missed measured ones by 0.5 eV on average, and was about as often too wide as too narrow.", "r²SCAN+U can choose the wrong magnetic order, or give one to a crystal that really has none."], "caution": "Some of these results are doubtful; see the notes after them.", "structure": {"cell": {"a": 5.921, "b": 6.44, "c": 7.634, "alpha": 111.48, "beta": 97.59, "gamma": 104.63}, "sites": [["K", "2i", 0.2861, 0.6798, 0.257], ["Fe", "1a", 0, 0, 0], ["Mo", "2i", 0.3561, 0.6955, 0.7625], ["O", "2i", 0.0379, -0.0088, 0.2856], ["O", "2i", 0.1326, 0.7187, 0.9009], ["O", "2i", 0.2755, 0.4054, 0.5854], ["O", "2i", 0.3605, 0.2404, 0.082], ["O", "2i", 0.3758, 0.8923, 0.6515], ["H", "2i", 0.1222, 0.024, 0.6911], ["H", "2i", 0.1391, 0.143, 0.3935]], "relaxed_in": "r²SCAN+U (U = 2.5 eV on Fe and 2.7 eV on Mo)", "starting_structure": "a calculated one from the Open Quantum Materials Database"}, "values": {"electron_mass_mₑ": 6.5, "electron_masses_by_direction_mₑ": {"at 4° from a": 3.2, "at 18° from the normal to the ac plane": 13, "at 20° from c": 14}, "electron_density_of_states_mass_mₑ": 9.0, "effective_density_of_conduction_states_at_300_K_per_cm3": 6.8e+20, "conduction_bottom_at": "zone-boundary point k = (0.5, −0.5, 0)", "distance_to_the_next_conduction_band_of_its_spin_eV": 0.0, "distance_to_the_conduction_bottom_of_the_other_spin_eV": 0.0, "hole_mass_mₑ": "over 50", "hole_masses_by_direction_mₑ": {"at 25° from [110]": "over 50", "at 7° from c": "over 50", "at 4° from [1−10]": "over 50"}, "hole_density_of_states_mass_mₑ": 18, "effective_density_of_valence_states_at_300_K_per_cm3": 2e+21, "valence_top_at": "zone-boundary point k = (0.5, 0, −0.5)", "distance_to_the_next_valence_band_of_its_spin_eV": 2.26, "distance_to_the_valence_top_of_the_other_spin_eV": 1.24}, "ground_state": {"method": "r²SCAN+U", "program": "dft", "energy_above_hull_meV_per_atom": 0, "magnetic_order": "ferromagnetic", "kind_of_order_is_decided_in_this_method": false}, "notes_on_the_results": {"notes": ["Holes, whose edge lies at the zone-boundary point k = (0.5, 0, −0.5): 55 mₑ at 25° from [110], 190 at 7° from c and 470 at 4° from [1−10], with a harmonic mean of 120. Their density-of-states mass, that of one band with both spins which would hold as many carriers as all their valleys do, is 18.5 mₑ. At the edge's own wavevector, the next band of its spin lies 2.44 eV lower. Among the states within 0.1 eV of the edge, that vertical distance falls to about 2.26 eV. The other spin's edge lies about 1.24 eV lower.", "The remaining notes are on the crystal's structure and ground state.", "The magnetic order is undecided, since the lowest states are too close to rank with confidence."], "on_the_method": {"known_error": "We have no test on magnets or on bands as narrow as its electrons' and holes', whose masses depend strongly on the functional and the U, and whose real carriers often hop as small polarons."}}, "run_times": {"this_property": ["r²SCAN+U single point with band energies, 6 runs (19 atoms, 192 k-points, spin-polarised): from 16 s (bands at 1 k-point) to 72 s (bands at 320 k-points) on 16 vCPUs, summing to 5.1 min.", "BoltzTraP2, band interpolation and Boltzmann transport (19 atoms, 9 bands, 636 irreducible k-points): 13 s on 4 vCPUs (AMD EPYC).", "Together these used 82 vCPU-minutes."]}}